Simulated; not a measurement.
{"formula": "Zr3SnC2", "space_group": "P6_3/mmc", "property": "plasma frequency and Fermi velocity", "method": {"name": "r²SCAN", "program": "The DFT code and BoltzTraP2 26.3.1", "known_error": "In our tests on 28 metals, its plasma frequencies missed the measured ones by 13% in the median and were mostly too high, most of all in the magnets Fe and FeSn, at 1.7 and 2.6 times the measured."}, "notes": ["BoltzTraP2 interpolated the bands from 1355 irreducible k-points. The sums over the Fermi surface are at 300 K, without spin–orbit coupling. The plasma frequency is Drude's, unscreened. All electrons are taken to have one mean free path λ, which isn't calculated. Correlations that make electrons heavier are left out."], "values": {"plasma_frequency_eV": 4.27, "rms_fermi_velocity_1e5_m_per_s": 6.27, "resistivity_times_mean_free_path_1e-16_ohm_m2": 18.5, "lowest_plasma_frequency_eV": 3.57, "highest_plasma_frequency_eV": 4.59, "resistivity_times_mean_free_path_along_best_axis_1e-16_ohm_m2": 16.7, "resistivity_times_mean_free_path_along_worst_axis_1e-16_ohm_m2": 23.6}, "structure": {"cell": {"a": 3.372, "c": 20.011}, "sites": [["Zr", "2a", 0, 0, 0], ["Zr", "4f", "1/3", "2/3", 0.1284], ["Sn", "2b", 0, 0, 0.25], ["C", "4f", "1/3", "2/3", 0.57]], "relaxed_in": "r²SCAN", "starting_structure": "a calculated one from the Open Quantum Materials Database"}, "ground_state": {"method": "r²SCAN", "program": "dft", "energy_above_hull_meV_per_atom": 0, "magnetic_order": "none"}, "notes_on_the_results": {"notes": ["The plasma frequency is 4.59 eV in the ab plane and 3.57 along c, with a root mean square of 4.27. On their own k-mesh, these sums have 0.29 states per eV and atom at the Fermi level.", "The resistivity times λ is 16.7 × 10⁻¹⁶ Ω m² in the ab plane and 23.6 along c, with a harmonic mean of 18.5."]}, "run_times": {"this_property": ["r²SCAN single point with band energies (12 atoms, 288 k-points, bands at 48 k-points): 23 s on 4 vCPUs (AMD EPYC).", "r²SCAN single point with band energies, 8 runs (12 atoms, 288 k-points): from 7 s (bands at 120 k-points) to 30 s (bands at 1,355 k-points) on 16 vCPUs (AMD EPYC), summing to 2.3 min.", "BoltzTraP2, band interpolation and Boltzmann transport, 5 runs (12 atoms, 8 bands): from 8 s (48 irreducible k-points) to 20 s (1,355 irreducible k-points) on 4 vCPUs (Intel Xeon), summing to 56 s.", "Together these used 42 vCPU-minutes."]}}